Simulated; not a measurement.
{"formula": "Cu3Se2", "space_group": "R3m", "property": "Bader charges", "method": {"name": "r²SCAN, with Bader's analysis of the density", "program": "our DFT code", "known_error": "In our tests on over 100 crystals, our DFT code's and VASP's mean charges of an element differed by 0.01 e in the median, and by about 0.3 e at most, in perchlorates, where our DFT code's match a calculation with all the electrons."}, "notes": ["Sites are numbered by element in the order of the structure's list, and are given only where an element's atoms differ by 0.05 e or more.", "A Bader charge is not an oxidation state: in a salt it's usually smaller, and in an alloy it also counts how the atoms share the space.", "Our own script averages the atoms' charges, and gives any maximum of the density on a bond between two like atoms of a non-metal or metalloid to those atoms.", "Electrons between the atoms, as in an electride, count as an atom's unless the density has a maximum there."], "caution": "The crystal's structure or ground state is in some doubt; see the notes after the results.", "structure": {"cell": {"a": 3.965, "c": 19.71}, "sites": [["Cu", "3a", 0, 0, 0], ["Cu", "3a", 0, 0, 0.2419], ["Cu", "3a", 0, 0, 0.4925], ["Se", "3a", 0, 0, 0.1199], ["Se", "3a", 0, 0, 0.6229]], "relaxed_in": "r²SCAN", "starting_structure": "a calculated one from the Alexandria database"}, "values": {"mean_charges_e": {"Cu": 0.45, "Se": -0.67}, "charges_of_unlike_sites_e": {"Se1": -0.63, "Se2": -0.71}, "mean_basin_volumes_Å3": {"Cu": 13.7, "Se": 24.2}}, "ground_state": {"method": "r²SCAN", "program": "our DFT code", "energy_above_hull_meV_per_atom": 50, "magnetic_order": "none"}, "notes_on_the_results": {"notes": ["The remaining notes are on the crystal's structure and ground state.", "The crystal lies 50 meV per atom above another structure of this formula, a measured one (COD 9009856) in space group P-42_1m."]}, "run_times": {"this_property": ["Our DFT code, r²SCAN single point with Bader charges (5 atoms, 1,323 k-points): 19 s on 4 vCPUs (AMD EPYC)."]}}